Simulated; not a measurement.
{"formula": "SrLaCuTe2Se", "space_group": "Cmcm", "property": "phonon spectrum", "method": {"name": "harmonic phonons by finite displacements in r²SCAN+rVV10", "program": "The DFT code for the forces and phonopy 4.13 for the interpolation, with our own scripts for the force constants and sums", "known_error": "In our tests of r²SCAN on insulators without moments, the highest optical frequency at Γ, without any longitudinal shift, was typically 1.3% from the measured one (91 crystals) and the entropy at 298 K 1.2% (62), with nine in ten within about 6 and 4%, but one soft polar mode was 30% too low."}, "notes": ["The force constants are from frozen waves at 6 distinct wavevectors, on a superlattice that is at least 8 Å across.", "The LO–TO splitting is from Born charges and ε∞ found by perturbation theory with r²SCAN.", "The optical frequencies at Γ are without the shift of the longitudinal modes.", "On a superlattice under 10 Å across the displacements may be off by 5% or more, since it has few of the long waves on which they rest.", "The sums over the modes are given whether or not the crystal survives to each temperature, and leave out anharmonicity and thermal expansion.", "An instability between the calculated wavevectors could be missed, as could a weak one to a uniform strain.", "The Debye temperature is that of a Debye spectrum with the same mean frequency, and can lie far from the usual one, which rests on the sound waves.", "The dispersion's lines are in the reciprocal axes of the conventional cell, and run from Γ up to the wave that doubles the primitive cell. A point with * is interpolated, which is least sure for the lowest branches, and can make a real mode imaginary. At ζ = 0 the longitudinal modes have their shift for that direction. On a superlattice under 10 Å across, a low mode with * can be off by half or more, as one was in our test of HfVGe.", "Wavevectors q are in the reciprocal axes of the conventional cell. After ≡ comes the shortest equivalent one.", "The values leave out spin–orbit coupling.", "The remaining notes are on the crystal's structure and ground state.", "r²SCAN+rVV10 puts Cu's and Ag's filled d levels too high, so such a compound's gap is typically 0.6 to 1.1 eV too narrow, and can close.", "With spin–orbit coupling a gap in r²SCAN+rVV10 is usually too narrow, so it needn't be nearer the real one than the gap without."], "structure": {"cell": {"a": 4.362, "b": 14.297, "c": 11.221}, "sites": [["Sr", "4c", 0, 0.2703, 0.25], ["La", "4a", 0, 0, 0], ["Cu", "4c", 0, 0.5283, 0.25], ["Te", "8f", 0, 0.3499, 0.5748], ["Se", "4c", 0, 0.9298, 0.25]], "relaxed_in": "r²SCAN+rVV10", "starting_structure": "a calculated one from the Open Quantum Materials Database"}, "values": {"has_imaginary_modes": false, "highest_frequency_cm-1": 200, "optical_frequencies_at_gamma_cm-1": [45, 49, 51, 53, 61, 66, 71, 72, 74, 82, 87, 90, 90, 100, 101, 107, 114, 118, 119, 121, 122, 127, 129, 131, 138, 140, 149, 150, 153, 160, 162, 170, 177], "highest_longitudinal_frequency_at_gamma_cm-1": 200, "frequencies_at_zone_boundary_cm-1": {"q = (1, 0, 0) ≡ (0, 1, 0)": [18, 40, 42, 50, 51, 52, 55, 55, 55, 61, 67, 70, 78, 80, 92, 96, 97, 100, 101, 118, 119, 120, 126, 128, 128, 130, 132, 141, 141, 144, 154, 156, 165, 170, 173, 179], "q = (0, 0, 1/2)": [26, 26, 30, 30, 47, 47, 53, 53, 75, 75, 81, 81, 86, 86, 90, 90, 103, 103, 105, 105, 116, 116, 124, 124, 126, 126, 138, 138, 145, 145, 150, 150, 158, 158, 193, 193], "q = (1, 0, 1/2) ≡ (0, 1, 1/2)": [34, 34, 46, 46, 51, 51, 54, 54, 61, 61, 74, 74, 81, 81, 88, 88, 99, 99, 112, 112, 119, 119, 125, 125, 127, 127, 137, 137, 143, 143, 145, 145, 172, 172, 183, 183], "q = (1/2, 1/2, 0)": [50, 55, 60, 62, 63, 63, 66, 66, 68, 69, 75, 76, 82, 82, 86, 100, 106, 107, 118, 119, 124, 132, 132, 134, 134, 134, 141, 141, 143, 144, 145, 146, 159, 166, 169, 171], "q = (1/2, 1/2, 1/2)": [53, 53, 61, 61, 62, 62, 66, 66, 73, 73, 78, 78, 84, 84, 88, 88, 107, 107, 119, 119, 126, 126, 132, 132, 134, 134, 139, 139, 142, 142, 144, 144, 162, 162, 175, 175]}, "dispersion_cm-1": {"(ζ, 0, 0)": {"ζ = 0": [0, 0, 0, 45, 49, 51, 53, 61, 66, 71, 72, 74, 82, 87, 90, 91, 100, 101, 107, 114, 118, 119, 121, 122, 127, 131, 138, 140, 149, 150, 153, 160, 162, 170, 174, 177], "ζ = 1/2*": [50, 57, 60, 62, 63, 64, 64, 65, 67, 69, 77, 78, 81, 85, 86, 95, 106, 112, 117, 119, 121, 132, 133, 133, 135, 136, 139, 141, 144, 144, 145, 147, 159, 165, 169, 171], "ζ = 1": [18, 40, 42, 50, 51, 52, 55, 55, 55, 61, 67, 70, 78, 80, 92, 96, 97, 100, 101, 118, 119, 120, 126, 128, 128, 130, 132, 141, 141, 144, 154, 156, 165, 170, 173, 179]}, "(0, ζ, 0)": {"ζ = 0": [0, 0, 0, 45, 49, 51, 53, 61, 66, 71, 74, 76, 82, 87, 90, 91, 100, 104, 107, 114, 119, 121, 122, 123, 127, 129, 131, 140, 146, 149, 150, 153, 161, 170, 177, 182], "ζ = 1/2*": [18, 27, 38, 38, 51, 51, 51, 55, 59, 71, 71, 72, 79, 84, 88, 96, 99, 104, 110, 116, 119, 119, 120, 125, 129, 130, 131, 139, 144, 144, 154, 159, 160, 170, 175, 180], "ζ = 1": [18, 40, 42, 50, 51, 52, 55, 55, 55, 61, 67, 70, 78, 80, 92, 96, 97, 100, 101, 118, 119, 120, 126, 128, 128, 130, 132, 141, 141, 144, 154, 156, 165, 170, 173, 179]}, "(0, 0, ζ)": {"ζ = 0": [0, 0, 0, 46, 49, 51, 53, 61, 66, 71, 72, 77, 82, 90, 91, 95, 100, 101, 107, 114, 118, 119, 121, 122, 127, 129, 138, 138, 140, 149, 150, 155, 160, 162, 177, 200], "ζ = 1/4*": [13, 15, 26, 41, 42, 53, 53, 56, 70, 74, 75, 80, 83, 87, 90, 96, 98, 102, 107, 113, 115, 117, 122, 124, 126, 128, 138, 138, 141, 149, 150, 154, 156, 160, 184, 198], "ζ = 1/2": [26, 26, 30, 30, 47, 47, 53, 53, 75, 75, 81, 81, 86, 86, 90, 90, 103, 103, 105, 105, 116, 116, 124, 124, 126, 126, 138, 138, 145, 145, 150, 150, 158, 158, 193, 193]}}, "density_of_states": {"bin_width_cm-1": 10, "percent_of_modes": [0, 0, 1, 2, 4, 10, 10, 8, 6, 4, 6, 8, 6, 12, 11, 5, 3, 4, 1, 0]}, "mean_frequency_cm-1": 106, "mean_frequency_by_element_cm-1": {"Sr": 94, "La": 111, "Cu": 96, "Te": 101, "Se": 132}, "debye_temperature_of_the_mean_frequency_K": 203, "widest_gap_cm-1": 0, "zero_point_energy_meV_per_atom": 19.6, "vibrational_free_energy_meV_per_atom": {"50 K": 18, "100 K": 11, "200 K": -17, "298 K": -58, "600 K": -226, "1000 K": -509}, "vibrational_entropy_J_per_K_mol_atoms": {"50 K": 7.4, "100 K": 19.1, "200 K": 34.6, "298 K": 44.2, "600 K": 61.4, "1000 K": 74.1}, "isochoric_heat_capacity_J_per_K_mol_atoms": {"50 K": 12.7, "100 K": 20.3, "200 K": 23.6, "298 K": 24.3, "600 K": 24.8, "1000 K": 24.9}, "isochoric_specific_heat_at_298_K_J_per_g_K": 0.234, "mean_on_site_force_constant_N_per_m": {"Sr": 50, "La": 116, "Cu": 41, "Te": 87, "Se": 87}, "rms_displacement_along_one_axis_at_298_K_Å": {"Sr": 0.122, "La": 0.096, "Cu": 0.147, "Te": 0.102, "Se": 0.096}, "rms_displacement_along_one_axis_at_0_K_Å": {"Sr": 0.049, "La": 0.037, "Cu": 0.058, "Te": 0.04, "Se": 0.043}, "rms_displacement_by_axis_at_298_K_Å": {"Sr": {"a": 0.099, "b": 0.113, "c": 0.149}, "La": {"a": 0.088, "b": 0.107, "c": 0.091}, "Cu": {"a": 0.185, "b": 0.128, "c": 0.121}, "Te": {"a": 0.097, "b": 0.097, "c": 0.11}, "Se": {"a": 0.099, "b": 0.1, "c": 0.089}}}, "ground_state": {"method": "r²SCAN+rVV10", "program": "dft", "energy_above_hull_meV_per_atom": 51, "magnetic_order": "none"}, "notes_on_the_results": {"notes": ["The zone's boundary is listed only where a wave doubles the cell. The softest mode there has 48% of its kinetic energy on Te, 25% on Sr and 23% on La. Sr moves furthest.", "The spectrum has no gap wider than 6 cm⁻¹."]}, "run_times": {"this_property": ["r²SCAN+rVV10 single point (12 atoms, 96 k-points): 21 s on 4 vCPUs (Intel Xeon).", "r²SCAN+rVV10 single point, 54 runs: from 11 s (12 atoms, 96 k-points) to 1.8 min (24 atoms, 48 k-points) on 16 vCPUs, summing to 37 min.", "r²SCAN DFPT permittivity and Born charges with their ground state (12 atoms, 80 k-points, further k-points of its own for the field's response): 2.3 min on 16 vCPUs (Intel Xeon).", "phonopy, phonon spectrum and thermal properties from given force constants (12 atoms): 3 s on 4 vCPUs (AMD EPYC).", "phonopy, phonon density of states from given force constants (12 atoms): 2 s on 4 vCPUs (AMD EPYC).", "phonopy, phonon dispersion from given force constants (12 atoms): 2 s on 4 vCPUs (AMD EPYC).", "Together these used 10 vCPU-hours."]}}